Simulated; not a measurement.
{"material": "amorphous Si₈₂Mg₁₈ oxynitride with 66% N", "family": "silicate glasses and oxynitrides", "design": {"base": "Si", "second": "Mg", "second_percent": 18, "third": null, "third_percent": 0, "fourth": null, "fourth_percent": 0, "nitrogen": 66}, "nominal_atomic_percent": {"Mg": 7.6, "N": 38.13, "O": 19.64, "Si": 34.62}, "method": "One cell of this glass, which learned potentials quenched from the melt and DFT then relaxed. One cell's values scatter about the glass's. Springs kept the hot anions from pairing. So fast a quench leaves more disorder than a real glass has, and the composition may really crystallise or unmix. VASP then calculated the cells in r²SCAN+rVV10 at one k-point, without spin. A cell counts as relaxed if no force is over 0.15 eV/Å. A learned potential proposes how the ions follow a strain or a field, and directions in which it slides are pinned. That can leave one cell's modulus a fifth too high. The moduli are Voigt's averages, an upper bound. Neighbours are counted within 1.32 times the cation's usual distance to its three nearest anions, and their means are over the cations. The mean bond length averages each kind of bond's median. The formation energy is from the elements' crystals and molecules, whose runs had their own cutoff and k-meshes, with no correction. The electrons' responses are plain r²SCAN's. The spectrum is of independent electrons on a finer mesh, with the empty bands raised by HSE06's shift. Tauc's line is fitted where α is 30,000 to 200,000 per cm, and no gap is given where it ends well below the cells' lowest transitions. The index is at 633 nm, from ε∞ in a finite field, with that spectrum's dispersion.", "check_against_measurements": {"summary": "Against measurements on dense films and bulk glasses of oxides and oxynitrides, this method's mean error, and its root-mean-square error in a change, were: density 1% low and 5% (45 cases); Young's modulus 18% low and 21% (29 cases); index 1% high and 3% (34 cases); dielectric constant κ 3% low and 37% (76 cases); Tauc gap 13% low and 23% (31 cases, and 1 with no value). Over amorphous materials of all sorts, they were 1% high and 2% for 50 bond lengths, and 1% high and 13% for 53 coordination numbers. No formation energy or thermal conductivity was compared.", "properties": {"density": {"bar": "met", "least_change_taken_as_resolved": "12%"}, "Young's modulus": {"bar": "missed, with an error in a change of 21% (23% among films), against a bar of 11% and 64% for predicting no change", "least_change_taken_as_resolved": "26%"}, "refractive index": {"bar": "missed, with an error in a change of 4.1% among films, against a bar of 3.5% and 19% for predicting no change", "least_change_taken_as_resolved": "7%"}, "dielectric constant κ": {"bar": "missed, with an error in a change of 37% (45% among films), against a bar of 15% and 90% for predicting no change", "least_change_taken_as_resolved": "45%"}, "Tauc gap": {"bar": "missed, with an error in a change of 23%, against a bar of 9% and 39% for predicting no change", "least_change_taken_as_resolved": "26%"}, "mean bond length": {"bar": "missed, with an error in a change of 2.7% among films, against a bar of 2% and 22% for predicting no change", "least_change_taken_as_resolved": "4%"}, "mean coordination number": {"bar": "missed, with an error in a change of 13% (15% among films), against a bar of 10% and 69% for predicting no change", "least_change_taken_as_resolved": "17%"}}}, "atoms_in_the_cell": {"Mg": 7, "N": 38, "O": 20, "Si": 35}, "density_g_per_cm3": 3.013, "youngs_modulus_gpa": 216.213, "mean_coordination": 4.238, "mean_bond_length_angstrom": 1.805, "formation_energy_ev_per_atom": -1.691, "static_dielectric_constant": 8.325, "refractive_index": 1.898, "tauc_gap_ev": 5.22, "bulk_modulus_gpa": 150.084, "shear_modulus_gpa": 85.806, "electronic_dielectric_constant": 3.517, "hse06_gap_between_levels_at_gamma_ev": 4.643, "failures": [], "structure_from_the_learned_potential": {"cubic_cell_side_angstrom": 10.341, "positions_angstrom": {"Mg": [[3.435, 6.833, 3.685], [8.026, 8.745, 9.691], [1.84, 1.513, 4.894], [4.997, 8.609, 4.744], [5.709, 7.55, 1.098], [7.276, 4.115, 7.107], [10.037, 10.005, 6.599]], "N": [[8.528, 3.779, 5.626], [0.74, 10.004, 4.556], [8.0, 10.268, 8.323], [7.076, 2.235, 3.745], [2.461, 5.68, 2.139], [2.913, 0.548, 7.095], [5.744, 1.392, 9.649], [1.695, 5.137, 9.871], [4.607, 3.391, 2.775], [1.254, 6.272, 6.99], [5.455, 7.034, 3.403], [10.103, 7.033, 9.183], [8.557, 0.095, 2.612], [3.396, 7.965, 6.058], [1.292, 3.149, 5.99], [0.084, 5.232, 4.034], [6.314, 4.564, 8.966], [0.49, 1.318, 1.682], [8.506, 0.576, 5.424], [1.802, 3.325, 3.426], [5.615, 0.854, 2.133], [0.149, 1.323, 7.866], [9.889, 2.058, 4.012], [8.875, 4.804, 10.035], [6.782, 8.452, 6.281], [4.307, 6.417, 10.311], [3.919, 1.234, 4.637], [8.88, 1.746, 0.031], [7.368, 4.871, 3.31], [2.196, 0.212, 9.964], [2.012, 2.706, 8.647], [6.869, 3.38, 1.046], [4.221, 3.787, 9.832], [4.015, 5.524, 7.508], [5.85, 0.723, 6.742], [3.002, 5.241, 5.153], [9.76, 9.367, 0.257], [2.0, 7.826, 0.16]], "O": [[10.183, 4.217, 8.083], [6.39, 9.983, 4.295], [7.163, 7.006, 10.102], [1.336, 7.459, 3.74], [7.829, 6.12, 7.659], [9.626, 3.653, 1.858], [3.109, 1.101, 2.137], [2.333, 3.164, 1.061], [3.384, 8.894, 3.639], [7.744, 2.339, 8.034], [1.53, 9.422, 2.028], [4.482, 3.006, 6.596], [3.689, 8.783, 8.525], [5.766, 5.039, 5.489], [10.298, 6.851, 1.568], [7.961, 6.402, 5.062], [1.22, 8.965, 7.571], [4.317, 9.388, 0.616], [6.739, 9.397, 0.608], [9.426, 8.008, 6.726]], "Si": [[8.577, 3.385, 0.622], [9.627, 0.365, 3.984], [6.657, 0.996, 8.222], [1.888, 0.505, 1.309], [6.437, 3.51, 2.715], [4.313, 4.552, 6.128], [8.751, 4.952, 4.445], [4.316, 1.39, 6.237], [2.557, 3.644, 9.881], [6.395, 5.963, 4.195], [3.063, 9.044, 9.977], [1.473, 4.323, 4.857], [0.069, 5.298, 9.305], [5.582, 0.149, 0.59], [9.435, 0.441, 1.11], [0.268, 7.935, 0.305], [0.753, 3.028, 7.517], [0.341, 2.694, 2.661], [0.407, 7.48, 7.636], [5.78, 3.16, 10.034], [2.888, 9.115, 7.144], [4.677, 5.295, 9.085], [7.003, 10.056, 5.861], [0.822, 6.24, 2.798], [1.885, 1.04, 8.495], [7.936, 7.323, 6.506], [4.334, 1.601, 3.059], [1.8, 9.035, 3.586], [2.683, 6.29, 0.42], [8.958, 1.305, 8.714], [7.589, 5.695, 9.32], [6.977, 0.627, 3.106], [8.422, 2.317, 4.851], [2.826, 6.435, 6.561], [2.985, 3.957, 2.349]]}}, "structure_relaxed_by_dft": {"cubic_cell_side_angstrom": 10.339, "positions_angstrom": {"Mg": [[3.434, 6.833, 3.682], [8.021, 8.743, 9.69], [1.837, 1.523, 4.88], [5.002, 8.602, 4.735], [5.732, 7.556, 1.117], [7.271, 4.117, 7.113], [10.049, 10.005, 6.582]], "N": [[8.531, 3.782, 5.634], [0.742, 9.998, 4.56], [7.985, 10.266, 8.319], [7.08, 2.232, 3.743], [2.449, 5.673, 2.141], [2.916, 0.55, 7.097], [5.733, 1.387, 9.657], [1.699, 5.139, 9.862], [4.609, 3.387, 2.767], [1.244, 6.278, 6.973], [5.45, 7.033, 3.401], [10.103, 7.035, 9.179], [8.556, 0.088, 2.614], [3.384, 7.971, 6.047], [1.294, 3.147, 5.99], [0.082, 5.229, 4.031], [6.318, 4.569, 8.971], [0.489, 1.31, 1.69], [8.506, 0.581, 5.427], [1.802, 3.322, 3.428], [5.613, 0.856, 2.135], [0.142, 1.317, 7.863], [9.895, 2.057, 4.016], [8.88, 4.798, 10.023], [6.775, 8.449, 6.271], [4.313, 6.417, 10.323], [3.908, 1.24, 4.639], [8.883, 1.746, 0.029], [7.367, 4.868, 3.317], [2.202, 0.205, 9.964], [1.999, 2.698, 8.653], [6.87, 3.384, 1.042], [4.221, 3.784, 9.813], [4.017, 5.535, 7.509], [5.842, 0.723, 6.741], [3.002, 5.239, 5.156], [9.758, 9.369, 0.246], [2.0, 7.822, 0.151]], "O": [[10.183, 4.221, 8.07], [6.386, 9.984, 4.3], [7.16, 7.009, 10.095], [1.341, 7.455, 3.745], [7.835, 6.118, 7.651], [9.617, 3.645, 1.862], [3.107, 1.095, 2.14], [2.336, 3.161, 1.057], [3.391, 8.894, 3.633], [7.728, 2.341, 8.034], [1.526, 9.409, 2.029], [4.493, 3.01, 6.603], [3.696, 8.778, 8.523], [5.77, 5.049, 5.501], [10.3, 6.853, 1.566], [7.967, 6.405, 5.064], [1.221, 8.97, 7.573], [4.324, 9.376, 0.619], [6.748, 9.398, 0.618], [9.418, 8.023, 6.73]], "Si": [[8.576, 3.387, 0.617], [9.632, 0.365, 3.979], [6.64, 0.991, 8.226], [1.886, 0.498, 1.311], [6.442, 3.504, 2.715], [4.312, 4.555, 6.131], [8.748, 4.953, 4.448], [4.309, 1.392, 6.239], [2.555, 3.643, 9.873], [6.392, 5.962, 4.191], [3.07, 9.035, 9.978], [1.469, 4.327, 4.86], [0.074, 5.3, 9.297], [5.582, 0.147, 0.597], [9.431, 0.439, 1.111], [0.269, 7.936, 0.303], [0.75, 3.024, 7.514], [0.343, 2.694, 2.66], [0.402, 7.485, 7.632], [5.777, 3.161, 10.033], [2.896, 9.119, 7.141], [4.68, 5.305, 9.086], [7.004, 10.058, 5.866], [0.82, 6.239, 2.799], [1.882, 1.031, 8.497], [7.93, 7.325, 6.507], [4.331, 1.599, 3.062], [1.803, 9.033, 3.59], [2.684, 6.289, 0.422], [8.951, 1.301, 8.711], [7.598, 5.696, 9.318], [6.974, 0.623, 3.105], [8.425, 2.32, 4.855], [2.823, 6.442, 6.562], [2.985, 3.955, 2.35]]}}, "run_times": ["melt and quench on the learned potential PET-MAD-S 1.6 (with VASP's single points, to correct its pressure), 5 runs (99 to 100 atoms): 4,943 to 6,001 s each on 4 vCPUs (AMD EPYC).", "r²SCAN+rVV10 relaxation in VASP, 6 runs (99 to 100 atoms): 221 to 415 s each on 16 vCPUs (AMD EPYC, Intel Xeon).", "r²SCAN response to a field in VASP, 4 runs (99 to 100 atoms): 470 to 863 s each on 16 vCPUs (AMD EPYC, Intel Xeon).", "r²SCAN+rVV10 force constants in VASP, 4 runs (99 to 100 atoms): 440 to 625 s each on 16 vCPUs (AMD EPYC, Intel Xeon).", "r²SCAN+rVV10 elastic constants in VASP, 6 runs (99 to 100 atoms): 422 to 994 s each on 16 vCPUs (AMD EPYC, Intel Xeon).", "HSE06 levels in VASP, 4 runs (99 to 100 atoms): 86 to 169 s each on 16 vCPUs (AMD EPYC, Intel Xeon).", "r²SCAN optical spectrum in VASP, 4 runs (99 to 100 atoms): 332 to 573 s each on 16 vCPUs (AMD EPYC, Intel Xeon).", "melt and quench on the learned potential PET-MAD-S 1.6 (100 atoms): 3,911 s on 4 vCPUs (Intel Xeon)."]}